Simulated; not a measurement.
{"formula": "AlSiO3", "space_group": "P-31m", "property": "point defect", "of": {"defect": "interstitial H"}, "method": {"name": "HSE06 supercell at one k-point, with the atoms held where r²SCAN left them after a search in PBEsol, and corrected for its size", "program": "VASP 6.6.1, with our DFT code for the band gap and the permittivities, and pydefect 0.10.1 for the correction", "known_error": "Hydrogen's levels were 0.09 eV from measured ones on average in eight semiconductors, though in wide gaps it came out deep where a shallow state is also seen."}, "notes": ["Charges from +1 to −3 were calculated, in a supercell of 80 atoms whose images lie 9.9 Å apart. There, at one mean-value k-point, away from Γ, VASP relaxed 20 defect structures with PBEsol, and then, with r²SCAN, the best at each charge that the defect held. A relaxation stops, often at its first step in the second functional, once it is predicted to gain under 4 meV more in the first or 8 meV in the second, and that gain is counted. One that runs out of steps may have up to 50 meV left. The size correction (after Kumagai and Oba) uses a static permittivity of 6.7 to 6.8 by axis.", "Only its likeliest places were calculated, so a lower one may have been missed. Only the nearest neighbours are listed, so longer bonds may be left out.", "The remaining notes are on the crystal's structure and ground state.", "The gap in r²SCAN is typically 20 to 30% too narrow, by our tests."], "caution": "Some of these results are doubtful; see the notes after them.", "structure": {"cell": {"a": 4.712, "c": 5.587}, "sites": [["Al", "2c", "1/3", "2/3", 0], ["Si", "2e", 0, 0, 0.292], ["O", "6k", 0.33, 0, 0.1871]], "relaxed_in": "r²SCAN", "starting_structure": "a calculated one from the Alexandria database"}, "values": {"host_band_gap_eV": 6.81, "stable_charges": [1, -1], "transition_levels": [{"charges": "+1/-1", "above_valence_band_eV": 3.73, "below_conduction_band_eV": 3.08}]}, "ground_state": {"method": "r²SCAN", "program": "our DFT code", "energy_above_hull_meV_per_atom": 82, "magnetic_order": "none"}, "notes_on_the_results": {"notes": ["VASP then ran HSE06 on five of the defect's structures and on the perfect cell, with the atoms held. Those are the states that were stable in r²SCAN or might become so, and the hybrid hasn't tested any other charge. The valence-band top is the perfect cell's highest level, moved by r²SCAN's step from its k-point to the true top, and the gap of 6.8 eV is HSE06's by our DFT code.", "As the Fermi level rises through the gap, the defect's charge goes from +1 to −1. (+1/−1) lies 3.73 eV above the valence-band top and 3.08 eV below the conduction-band bottom. It takes more than one electron at once (negative U), and there the charge 0 lies 0.44 eV higher.", "Counting from the valence-band top, the study from r²SCAN's energies, in the same gap, has (+1/−1) at 3.68 eV.", "At a charge of +1, it has 1 O at 0.99 Å. At a charge of −1, it has 1 Si at 1.55 Å.", "HSE06 often makes so wide a gap too narrow, by a few tenths of an eV or, in the widest, by over 2 eV, so levels may lie further from one edge or both than is given, and one just inside the true gap may be missed."]}, "run_times": {"this_property": ["Our DFT code, r²SCAN single point (10 atoms, 100 k-points): 5 s on 4 vCPUs (AMD EPYC).", "Our DFT code, HSE06 single point with band energies (10 atoms, 4×4×4 k-mesh, bands at 5 k-points): 12 s on 16 vCPUs (AMD EPYC).", "Our DFT code, r²SCAN single point with band energies (10 atoms, 6×6×6 k-mesh, bands at 4 k-points): 6 s on 4 vCPUs (AMD EPYC).", "Our DFT code, r²SCAN DFPT Γ-point phonons, permittivity and Born charges with their ground state (10 atoms, 100 k-points, further k-points of its own for the field's response): 13 s on 16 vCPUs (AMD EPYC).", "pydefect, finite-size charge corrections, 26 runs: 2 to 4 s each on 4 vCPUs, summing to 76 s.", "Its runs, timed or not, include those on the perfect crystal, and the semilocal search for the defect's structures."]}}